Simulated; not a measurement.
{"formula": "Mn3NiP2", "space_group": "Pmc2_1", "property": "a calculation that gave no result", "of": {"calculation": "magnetocrystalline anisotropy", "settings": {"functional": "r2SCAN", "self-consistent": false}}, "method": {"name": "magnetocrystalline anisotropy, for the crystal as relaxed in r²SCAN", "program": "dft"}, "notes": ["The remaining notes are on the crystal's structure and ground state.", "r²SCAN can give a metal moments that are too large, or that the real one lacks, and can choose the wrong order.", "r²SCAN's large moments on Mn made several metals' volumes over 5% too large in our tests."], "structure": {"cell": {"a": 3.596, "b": 6.905, "c": 6.117}, "sites": [["Mn", "2a", 0, 0.0789, 0], ["Mn", "2a", 0, 0.3162, 0.3888], ["Mn", "2b", 0.5, 0.4186, 0.0549], ["Ni", "2b", 0.5, 0.1846, 0.6717], ["P", "2a", 0, 0.3715, 0.7666], ["P", "2b", 0.5, 0.1225, 0.2937]], "relaxed_in": "r²SCAN", "starting_structure": "a calculated one from the Materials Project"}, "ground_state": {"method": "r²SCAN", "program": "dft", "energy_above_hull_meV_per_atom": 0, "magnetic_order": "ferrimagnetic"}, "notes_on_the_results": {"notes": ["The anisotropy is not settled, since the spins' response to spin–orbit coupling comes out unstable. An unstable response may be the method's fault, or the calculated collinear order may be no minimum."]}, "run_times": {"this_calculation": ["r²SCAN single point with force-theorem magnetic anisotropy, stopped by an error, 3 runs (12 atoms, 256 k-points, spin-polarised): 73 s to 2.3 min each on 16 vCPUs (AMD EPYC), summing to 4.9 min."]}}